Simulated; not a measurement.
{"formula": "Ba9Sn3N2", "space_group": "P-3m1", "property": "lattice thermal conductivity", "of": {"temperature_K": 300}, "method": {"name": "harmonic phonons by finite displacements in r²SCAN", "program": "Our DFT code for the forces and phonopy 4.13 for the interpolation, with our own scripts for the force constants and sums", "known_error": "In our tests of r²SCAN, 11 of 136 crystals with a measured structure had an imaginary mode, and in 7 crystals whose lowest mode was at 20i to 73i cm⁻¹, VASP's lay within 9 cm⁻¹ of it."}, "notes": ["The electrons are smeared by 0.15 eV, which weakens any anomaly that comes from the Fermi surface.", "In a metal an imaginary mode can depend on the functional: in our test on a compound without moments, one of about 70i cm⁻¹ in r²SCAN was a real 75 in PBEsol.", "The k-points can move a metal's low modes far: in our tests a denser mesh raised one by half in one metal, and made a large imaginary one real in another.", "The values leave out spin–orbit coupling."], "caution": "The crystal's structure or ground state is in some doubt; see the notes after the results.", "values": {"conductivity_W_per_m_K": null}, "structure": {"cell": {"a": 7.828, "c": 9.646}, "sites": [["Ba", "3e", 0.5, 0, 0], ["Ba", "6i", 0.1748, 0.8252, 0.3229], ["Sn", "1a", 0, 0, 0], ["Sn", "2d", "1/3", "2/3", 0.665], ["N", "2d", "1/3", "2/3", 0.1831]], "relaxed_in": "r²SCAN", "starting_structure": "a calculated one from the Alexandria database"}, "ground_state": {"method": "r²SCAN", "program": "our DFT code", "energy_above_hull_meV_per_atom": 0, "magnetic_order": "none"}, "notes_on_the_results": {"notes": ["No conductivity was calculated, since the Boltzmann equation needs every phonon to be real.", "There are imaginary modes at 3 of the 4 wavevectors that were calculated. The lowest calculated mode is 21i cm⁻¹ at A. It has 100% of its kinetic energy on Ba. Ba moves furthest. So the crystal, as calculated, would probably distort at 0 K, unless zero-point motion prevents it. Heat can make such a structure stable, which harmonic phonons can't show.", "The remaining notes are on the crystal's structure and ground state.", "The ground state's bands, in r²SCAN, touch or overlap only slightly, and that functional can close a real gap."]}, "run_times": {"this_property": ["Our DFT code, r²SCAN single point (14 atoms, 144 k-points): 32 s on 4 vCPUs (AMD EPYC).", "Our DFT code, r²SCAN single point, 95 runs: from 17 s (14 atoms, 288 k-points) to 2.5 min (28 atoms, 144 k-points) on 16 vCPUs (AMD EPYC), summing to 2.0 h.", "phonopy, phonon spectrum and thermal properties from given force constants (14 atoms): 2 s on 4 vCPUs (AMD EPYC).", "phonopy, phonon density of states from given force constants (14 atoms): 2 s on 4 vCPUs (AMD EPYC).", "Together these used 32 vCPU-hours."]}}